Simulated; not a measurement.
{"formula": "C4H7N7O4", "space_group": "P-1", "property": "band gap", "method": {"name": "HSE06, without phonons or spin–orbit coupling, but for the values that name the coupling", "program": "dft", "known_error": ""}, "notes": ["HSE06's band edges were sought on its k-mesh, at points where the ground state's bands lie at or near their edges, and where its own levels pointed to a narrower gap. So a place that symmetry doesn't fix is usually taken from those bands, and is only rough.", "Coordinates of k are in the reciprocal axes of the conventional cell."], "structure": {"cell": {"a": 6.196, "b": 6.568, "c": 10.516, "alpha": 73.35, "beta": 87.86, "gamma": 78.72}, "sites": [["C", "2i", 0.081, 0.3998, 0.1616], ["C", "2i", 0.2137, 0.7579, 0.4986], ["C", "2i", 0.323, 0.8591, 0.2559], ["C", "2i", 0.3891, 0.2343, 0.1246], ["H", "2i", 0.0588, 0.7667, 0.4503], ["H", "2i", 0.1958, 0.8832, 0.5495], ["H", "2i", 0.1784, 0.7957, 0.2433], ["H", "2i", 0.2622, 0.6017, 0.5721], ["H", "2i", 0.3185, 0.9671, 0.8819], ["H", "2i", 0.3428, 0.6985, 0.9794], ["H", "2i", 0.4582, 0.7962, 0.2004], ["O", "2i", 0.0755, 0.2417, 0.8992], ["O", "2i", 0.2782, 0.4743, 0.7996], ["O", "2i", 0.2866, 0.1486, 0.6557], ["O", "2i", 0.3783, 0.2482, 0.4476], ["N", "2i", 0.068, 0.1995, 0.2261], ["N", "2i", 0.1038, 0.4279, 0.8451], ["N", "2i", 0.2691, 0.4348, 0.0988], ["N", "2i", 0.2681, 0.0924, 0.2028], ["N", "2i", 0.378, 0.7878, 0.3959], ["N", "2i", 0.4154, 0.8221, 0.9251], ["N", "2i", 0.4189, 0.2016, 0.5673]], "relaxed_in": "r²SCAN+rVV10", "starting_structure": "a measured one from the Crystallography Open Database"}, "values": {"band_gap_eV": 2.82, "gap_type": "indirect", "valence_top_at": "zone-boundary point k = (0, 0, 0.5)", "conduction_bottom_at": "zone-boundary point k = (0.5, 0.5, 0.5)", "least_direct_gap_eV": 2.97, "least_direct_gap_at": "near k = (−0.16, 0.42, 0.55)", "band_gap_with_spin_orbit_eV": 2.82}, "ground_state": {"method": "r²SCAN+rVV10", "program": "dft", "energy_above_hull_meV_per_atom": 484, "band_gap_eV": 1.91, "magnetic_order": "none"}, "notes_on_the_results": {"notes": ["Spin–orbit coupling doesn't change the gap in r²SCAN on this structure, and so is taken not to change HSE06's.", "The remaining notes are on the crystal's structure and ground state.", "Its volume ends 6% smaller than in the measured structure from which it began. The calculation leaves out thermal and zero-point expansion."]}, "run_times": {"this_property": ["HSE06 single point with band energies (44 atoms, 32 k-points, bands at 7 k-points): 28 s on 32 vCPUs (AMD EPYC).", "r²SCAN single point, 2 runs (44 atoms): 7 s (32 k-points) and 17 s (108 k-points) on 16 vCPUs (AMD EPYC).", "r²SCAN single point with band energies, 3 runs (44 atoms, 32 k-points): from 10 s (bands at 45 k-points) to 21 s (bands at 113 k-points) on 16 vCPUs (AMD EPYC), summing to 43 s.", "r²SCAN+SOC single point with band energies (44 atoms, 32 k-points, with a search for the band edges over many further k-points): 27 s on 16 vCPUs (AMD EPYC).", "Together these used 40 vCPU-minutes.", "Of these, the runs added for a study of the band edges with spin–orbit coupling (methods run: r²SCAN, r²SCAN+SOC) used 25 vCPU-minutes.", "A calculation may also rest on runs that weren't added for it."]}}